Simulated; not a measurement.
{"formula": "CuFeO2", "space_group": "R-3m", "property": "a calculation that gave no result", "of": "the phonon spectrum, its stability, and the vibrational entropy and zero-point energy", "method": {"name": "harmonic phonons, starting from the crystal as relaxed in r²SCAN+U (U = 2.5 eV on Fe)", "program": "dft", "settings": {"functional": "PBEsol"}, "in_general": "Force constants come from frozen waves, after relaxing the crystal again if the functional is another, and the LO–TO splitting from Born charges. Anharmonicity is left out, so a structure that heat keeps stable can have imaginary modes. Soft modes depend strongly on the cell, and therefore on the functional. Nine in ten simple crystals' entropies lie within 6% of measured ones (76 tests; CRC Handbook; Robie and Hemingway, 1995). The DFT code gives the forces and Born charges. Our own scripts find the force constants and frequencies at the calculated wavevectors. phonopy interpolates between them, and the scripts sum over its modes."}, "notes": ["Its times may leave out other runs that it had begun."], "structure": {"cell": {"a": 3.039, "c": 17.134}, "sites": [["Cu", "3a", 0, 0, 0], ["Fe", "3b", 0, 0, 0.5], ["O", "6c", 0, 0, 0.1066]], "relaxed_in": "r²SCAN+U (U = 2.5 eV on Fe)", "starting_structure": "a measured one from the Crystallography Open Database"}, "notes_on_the_results": {"notes": ["It was stopped before it finished."]}, "run_times": {"this_calculation": ["PBEsol single point (16 atoms, 54 k-points, spin-polarised): 20 s on 4 vCPUs (Intel Xeon).", "PBEsol single point, 75 runs (spin-polarised): from 15 s (16 atoms, 540 k-points) to 24 min (32 atoms, 336 k-points) on 16 vCPUs, summing to 8.6 h.", "PBEsol single point, 71 runs (64 atoms, 168 k-points, spin-polarised): 11 to 58 min each on 32 vCPUs, summing to 34 h.", "PBEsol relaxation (16 atoms, 240 k-points, spin-polarised, 8 steps): 91 s on 16 vCPUs (AMD EPYC).", "Together these used 1212 vCPU-hours."]}}